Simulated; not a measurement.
{"formula": "Ni7Rh2Cu", "space_group": "P-1", "property": "magnetic ground state among collinear orders", "method": {"name": "r²SCAN", "program": "dft", "known_error": "On metals of V to Ni other than oxides and halides in our tests, it told rightly whether a magnet has a net moment or is an antiferromagnet in 82 of 96, made strong magnets' net moments 14% too large on average, and gave moments to 13 of 22 that have no magnetic order. Its competing phases and elements may have used any of our builds. Put on one zero, their energies agreed within 0.13 meV per atom in nine of ten, but about one magnetic run in fifty ended in another state."}, "notes": ["The moments are spins alone, and a site's is that within a sphere whose radius is about 0.4 of its atom's shortest bond.", "A label such as Ni1 counts that element's sites, in the structure's order.", "Moments that are too large can reverse the polarisation's sign, as they do in iron.", "In our tests r²SCAN made most magnetic metals' net moments too large, a few by over half. A weak moment can be several times too large, and even a large one may not be real."], "caution": "Some of these results are doubtful; see the notes after them.", "values": {"magnetic_order": "ferromagnetic", "kind_of_order_is_decided_in_this_method": true, "net_moment_μB_per_formula_unit": 6.95, "magnetisation_T": 0.71, "site_moments_μB": {"Ni1": 0.9, "Ni2": 0.85, "Ni3": 0.83, "Ni4": 0.85, "Rh": 0.74, "Cu": 0.06}, "spin_polarisation_at_fermi_level_percent": -68, "list_of_orders": [{"order": "parallel spins", "energy_meV_per_magnetic_atom": 0}, {"order": "no moments", "energy_meV_per_magnetic_atom": 105}]}, "structure": {"cell": {"a": 4.362, "b": 4.373, "c": 6.703, "alpha": 108.86, "beta": 102.5, "gamma": 99.67}, "sites": [["Ni", "1a", 0, 0, 0], ["Ni", "2i", 0.2032, 0.4015, 0.3971], ["Ni", "2i", 0.2982, 0.6014, 0.1], ["Ni", "2i", 0.4075, 0.8014, 0.8044], ["Rh", "2i", 0.1052, 0.2064, 0.7059], ["Cu", "1f", 0.5, 0, 0.5]], "relaxed_in": "r²SCAN", "starting_structure": "a calculated one from the Alexandria database"}, "ground_state": {"method": "r²SCAN", "program": "dft", "energy_above_hull_meV_per_atom": 23}, "notes_on_the_results": {"notes": ["By their coarse meshes of k-points, the list's energies can be several meV off.", "The polarisation is averaged over about 0.1 eV, and is negative since it favours the minority spin.", "This is the lowest state found from 13 collinear starts. The list's distances and energies, per Ni or Rh atom, are from rougher runs with fewer k-points, on the structure relaxed from parallel spins. With the two compared states relaxed and with the full k-points, the best other state lies 103 meV per Ni or Rh atom higher.", "The ground state leaves out spin–orbit coupling, which is strong on Rh, and can change or remove the moments, and with them the order and any gap."]}}